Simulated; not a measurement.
{"step": "CH3NCH2* → CH3N* + CH2*", "face": "Al₃Ta(110)", "about": "Part of a network of reactions for the thermal atomic layer deposition of Al3Ta on itself. The slab was cut from the crystal at rev-vdW-DF2's lattice (a = 3.846, c = 8.550 Å), and is 8.1 Å thick, with its lowest 57% of atoms held and Al outermost. In rev-vdW-DF2 it had the lowest surface energy of 23 endings of 9 low-index faces that aren't polar, each in its smallest cell, at chemical potentials midway between those of the film's equilibria with its two neighbouring solids. In rev-vdW-DF2's tests of this slab with Cl, CO and an adatom, a finer k-mesh than the energies' moved an energy of adsorption by up to 0.01 eV (0.7%), a wider cell (where the site was the same) by 0.01 eV (0.6%), and more held layers by 0.04 eV (2.3%), where the percentages are of those energies' mean size.", "method": "Plane-wave PAW DFT in our DFT code. rev-vdW-DF2 made the structures and vibrations, from starts that learned potentials proposed, and r²SCAN+rVV10, optB88-vdW and RPBE are single points on those structures. optB88-vdW is close kin to rev-vdW-DF2, so their agreement shows little, and RPBE has no dispersion, so it binds large fragments too weakly. A star marks what is adsorbed. Each fragment is alone in its cell on a clean face, where a film that grows is crowded and rough. Energies are electronic, with no zero-point energy unless they say so. The slab is Al66Ta18, with its lowest 48 atoms held, in a cell of 1.40 nm² by 25 Å, with a dipole correction. Its k-mesh is 2×2 shifted for structures and 3×3 for energies, which are extrapolated from a Gaussian smearing of 0.2 eV. Each energy had a search for lower electronic states. rev-vdW-DF2's also tested for a magnet, and the other methods have spin only where it found one. Wavenumbers are with the slab held still, so by the reduced mass the stretch of a bond to one of its atoms is too low, by up to about half where that atom is much the lighter. Reactants and products are each at their lowest found, and apart, from runs that aren't among those timed here. Free molecules and solids were relaxed in rev-vdW-DF2 too, in cells and meshes of their own, and each method has one cutoff for them and the slab. Atoms count as bonded within 1.22 times the sum of their covalent radii plus 0.1 Å, and hollows of different stacking aren't told apart.", "search": "The learned potential PET-MAD began 18 scans and 40 guesses with the bonds half made, and refined the lowest, which it also tried at 24 other places. Another learned potential climbed from 32 copies of the lowest tops. DFT tried 3 of the lowest paths, and a lower one may exist. Moves between sites and conformers are taken to be faster than the step. One calculator jumped between all these structures, which is the likely cause of any warning on its trajectory's energy.", "known_errors": ["Against 15 barriers of small molecules on Ru, Rh, Ir and NiAl, derived from measurements (three are those of functionals that match molecular beams, one of them RPBE), the mean absolute error was 0.41 eV (46% of the mean size) in rev-vdW-DF2, 0.50 (55%) in r²SCAN+rVV10, 0.35 (39%) in optB88-vdW and 0.16 (18%) in RPBE. On average rev-vdW-DF2 put the 7 from the gas 0.56 eV (77%) too low, the 5 splittings on the surface 0.29 eV (31%) too low and the 3 recombinations 0.28 eV (22%) too high. In rev-vdW-DF2, 29 differences between them of over 0.2 eV (0.87 on average) were 58% off, and 86% had the right sign. So rev-vdW-DF2 missed our pass mark (0.2 eV and 25%, with differences under 50% off and 85% right in sign). RPBE met it. Trends between faces are barely tested. No measured case had a halogen, a precursor or a large ligand, or was on Mo or a silicide.", "A random 162 steps were searched again on PET-MAD alone, about three times as hard and from another seed. In rev-vdW-DF2 its top was over 0.1 eV lower (about 14% of a typical barrier) in 24, and that much higher in 11. Only 10 of the lower ones were converged saddles that lead to the products, and those were at most 0.5 eV lower.", "As a test of the program alone, VASP made r²SCAN+rVV10 single points on the same structures for 1099 steps of smaller fragments without spin. Its barriers differed from our DFT code's by a mean 0.004 eV (0.6% of their mean size), and by at most 0.03."], "outcome": "The top is a saddle that was converged on DFT's forces, with a negative curvature along its mode. DFT relaxations from its two sides gave the structures before and after it. Those could stop at 0.05 eV/Å, so either may be a shelf and no true minimum.", "top_above_the_reactants_eV": {"rev-vdW-DF2": 1.0, "r²SCAN+rVV10": 1.06, "optB88-vdW": 0.96, "RPBE": 0.97, "range": "0.10 eV, 10% of their mean size (0.10 eV without RPBE)"}, "top_above_the_free_molecule_eV": {"rev-vdW-DF2": -0.58, "r²SCAN+rVV10": -0.59, "optB88-vdW": -0.64, "RPBE": 0.31, "range": "0.95 eV, 179% of their mean size (0.06 eV without RPBE)", "signs": "differ, but only by RPBE's"}, "reaction_energy_eV": {"rev-vdW-DF2": -0.7, "r²SCAN+rVV10": -0.73, "optB88-vdW": -0.82, "RPBE": -0.71, "range": "0.12 eV, 16% of their mean size (0.12 eV without RPBE)", "signs": "agree"}, "rates": {"about": "By transition-state theory, at kT/h over the highest in free energy of the top and the two sides, with no tunnelling, diffusion or count of equivalent paths. Where two fragments meet, a constant is per site, and is to be multiplied by both coverages. The adsorbate's atoms vibrate harmonically on a rigid slab, with imaginary modes and those under 50 cm⁻¹ raised to that, which understates the entropy of what is loosely bound.", "°C": [200, 300, 400], "forward": {"rev-vdW-DF2_zero_point_change_to_the_top_eV": -0.11, "rev-vdW-DF2_prefactor_over_the_top_at_300_°C_per_s": "4.3e+13", "log10_rate_constant_per_s": {"rev-vdW-DF2": [4.1, 5.8, 7.1], "r²SCAN+rVV10": [3.4, 5.3, 6.6], "optB88-vdW": [4.5, 6.2, 7.4], "RPBE": [4.3, 6.1, 7.3], "range": [1.1, 0.9, 0.8], "range_without_RPBE": [1.1, 0.9, 0.8]}}, "backward": {"rev-vdW-DF2_zero_point_change_to_the_top_eV": -0.03, "rev-vdW-DF2_prefactor_over_the_top_at_300_°C_per_s": "3.2e+13", "log10_rate_constant_per_s": {"rev-vdW-DF2": [-4.2, -1.1, 1.1], "r²SCAN+rVV10": [-5.3, -2.0, 0.4], "optB88-vdW": [-5.2, -1.9, 0.5], "RPBE": [-4.1, -1.0, 1.2], "range": [1.2, 1.0, 0.8], "range_without_RPBE": [1.1, 0.9, 0.7]}}, "from_the_gas": {"about": "Of an ideal gas that is trapped at every collision, and then either leaves or takes this step, on 15 sites a nm².", "collisions_per_site_and_s_at_10_Pa": [12000.0, 11000.0, 10000.0], "log10_chance_per_collision": {"rev-vdW-DF2": [0.0, 0.0, -0.1], "r²SCAN+rVV10": [0.0, 0.0, -0.1], "optB88-vdW": [0.0, 0.0, 0.0], "RPBE": [-7.2, -6.6, -6.1], "range": [7.2, 6.6, 6.1], "range_without_RPBE": [0.0, 0.0, 0.1]}}}, "in_rev-vdW-DF2": {"apart": {"CH3NCH2*": "C to 1 Ta; N to 2 Al", "CH2*": "C to 2 Al", "CH3N*": "N to 2 Al and 1 Ta"}, "along_the_path": {"before": {"eV_against_the_top_on_the_structures_mesh": -0.98, "parting_C1–N4_Å": 1.5, "bonded": "C to 1 Al and 1 Ta; N to 2 Al"}, "top": {"eV_against_the_top_on_the_structures_mesh": 0.0, "parting_C1–N4_Å": 2.25, "bonded": "C to 1 Ta; N to 2 Al"}, "after": {"eV_against_the_top_on_the_structures_mesh": -0.77, "parting_C1–N4_Å": 3.62, "bonded": "C to 2 Al and 1 Ta; N to 2 Al"}}, "at_the_top": {"bonds_to_the_slab_Å": {"C1–Ta(s)": [2.21], "N4–Al(s)": [1.87, 1.88]}, "own_bonds_Å": {"C1–H2": 1.1, "C1–H3": 1.1, "N4–C5": 1.46, "C5–H6": 1.1, "C5–H7": 1.1, "C5–H8": 1.11}, "bader_charge_e": -1.89, "bader_charges_e": {"C1": -0.54, "H2": 0.0, "H3": 0.0, "N4": -1.66, "C5": 0.33, "H6": -0.01, "H7": -0.01, "H8": -0.01}, "work_function_eV": {"clean": 4.01, "with_it": 3.89}, "d_band_centre_of_the_bonded_atoms_when_clean_eV": 0.47, "largest_move_of_a_slab_atom_Å": 0.14, "wavenumbers_cm-1": "273i 77 112 123 161 230 384 487 521 650 741 937 1024 1082 1110 1365 1378 1419 1438 2818 2912 2922 2957 2960", "structure_Å": "C1 0.00 0.00 1.00; H2 -0.89 -0.10 1.65; H3 0.88 -0.11 1.66; N4 0.03 2.23 1.32; C5 0.03 3.03 2.54; H6 0.89 2.78 3.18; H7 -0.90 2.88 3.12; H8 0.10 4.11 2.30; Ta(s) 0.03 -0.12 -1.20; Al(s) -1.39 2.10 0.10; Al(s) 1.45 2.10 0.10"}}, "notes": ["No barrier was sought between the gas and its adsorbed state."], "run_times": ["a search for a fragment's poses with the learned potential PET-MAD (92 atoms): 472 s on 16 vCPUs (AMD EPYC).", "a search for a step's saddles with the learned potential PET-MAD (92 atoms): 1,197 s on 16 vCPUs (Intel Xeon).", "rev-vdW-DF2 search for a saddle and its ends in our DFT code, with the learned potential PET-MAD choosing the steps, 2 runs (92 atoms): 497 to 554 s each on 16 vCPUs (AMD EPYC, Intel Xeon).", "rev-vdW-DF2 relaxation of a slab in our DFT code (84 atoms): 35 s on 16 vCPUs (AMD EPYC).", "rev-vdW-DF2 single point on a slab in our DFT code, with a search for lower electronic states, 3 runs (84 to 92 atoms): 18 to 248 s each on 16 vCPUs (AMD EPYC).", "r²SCAN+rVV10 single point on a slab in our DFT code, with a search for lower electronic states, 2 runs (84 to 92 atoms): 126 to 244 s each on 16 vCPUs (AMD EPYC).", "optB88-vdW single point on a slab in our DFT code, with a search for lower electronic states, 2 runs (84 to 92 atoms): 29 to 57 s each on 16 vCPUs (AMD EPYC).", "RPBE single point on a slab in our DFT code, with a search for lower electronic states, 2 runs (84 to 92 atoms): 28 to 46 s each on 16 vCPUs (AMD EPYC).", "searches for saddles and their ends with a learned potential, and not DFT (92 atoms): 22 s on one shared H100.", "rev-vdW-DF2 force constants of an adsorbate by finite differences in our DFT code, 2 runs (92 atoms): 499 to 1,801 s each on 16 vCPUs (Intel Xeon)."]}